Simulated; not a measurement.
{"material": "Hf₂Ga₃ on In₂AsP(110)", "family": "metallic compounds on III–V and II–VI semiconductors", "design": {"semiconductor": "In2AsP", "face": "(110)", "contact": "Hf2Ga3"}, "name": "Hf₂Ga₃ on In₂AsP(110)", "semiconductor": "In2AsP", "semiconductor_face": "(110)", "contact": "Hf2Ga3", "contact_structure": "relaxed from COD 1522706", "contact_space_group": "Fdd2", "spin": "none, so any magnetic order is left out", "terminating_element": null, "segregated_element": null, "method": "Periodic cells of alternating semiconductor and contact, each with two interfaces and its own orientation of the contact, which takes the strain. The learned potential PET-MAD chose each cell's endings and arrangement. Our DFT code then relaxed all but the semiconductor's middle in r²SCAN (PAW, 480 eV). A barrier joins r²SCAN's Fermi level to the bulk's HSE06 band edges through the electrostatic potential in that middle, with spin–orbit coupling in the valence edge. It and the interface energy are means of the cell's two interfaces. The interface energy is against the bulk semiconductor and the strained contact, whose strain energy is the learned potential's, at the chemical potentials given, which are in the middle of any range that is left free, and against the pure element for any added atoms. That with no reservoir has each cell at the potentials that favour it least, of those that the two crystals allow with the difference between the two mixed elements held as given. A relaxation has settled once its forces are under 0.12 eV/Å and the next step promises under 0.03 eV, or once they are under 0.35 eV/Å and two steps have gained under 0.03 eV.", "check_against_measurements": {"summary": "This method failed its comparison with measurements on such contacts. Against 47 published barriers of cleanly laid contacts on III–V crystals, nearly all pure metals and two on an antimony-covered face, it was 0.30 eV off (root mean square), and 0.19 eV too low on average. The difference between two contacts on one crystal was 0.22 eV off, which is worse than the 0.17 eV of predicting none, though the difference between two semiconductors under one metal did beat that. These compounds, the ordered alloys and interface energies are unchecked. So these values are this method's, and aren't known to be a real contact's.", "properties": {}}, "notes": ["arsenic's chemical potential is against its layers as r²SCAN relaxed them, which lie much further apart than in grey arsenic", "every interface is clean and at 0 K; the search lets the outer 3 to 4 Å of each crystal mix, which for a reactive metal can take up most or all of the contact, as that may be only 11 Å thick", "the search is short and can miss the lowest arrangement, and the barriers have no image lowering or band bending", "the k-mesh is shifted to leave out the zone's centre, so states at a band's very edge aren't sampled; a negative barrier means that the Fermi level lies in the band, and its size is rough", "VASP supplied the band edges' small steps from the k-mesh to the true extrema, and the spin–orbit shift", "the two mixed elements' chemical potentials differ as the energies of formation of InAs and InP do, or as nearly as the contact allows", "In₂AsP is an ordered crystal, which stands for the alloy with equal parts"], "caution": "Some of these results are doubtful; see the notes after them.", "electron_barrier_eV": -0.05, "hole_barrier_eV": 0.81, "hse06_band_gap_eV": 0.75, "interface_energy_J_per_m2": 0.76, "interface_energy_with_no_reservoir_J_per_m2": 1.17, "values_are": "means over the cells", "cells_without_a_result": 0, "barrier_standard_error_eV": 0.1, "barrier_standard_error_is": "from the 0.14 eV by which such a contact's cells usually scatter", "chemical_potentials_against_the_elements_eV": {"In": -0.37, "As": -0.39, "P": -0.37, "Hf": -0.7, "Ga": -0.47}, "cells": [{"contact_face": "(131)", "contact_strains_percent": [1.1, -5.1], "area_angstrom2": 102.0, "formula": "As25Ga39Hf32In52P30", "electron_barrier_eV": 0.01, "hole_barrier_eV": 0.74, "interface_energy_J_per_m2": 0.76, "rough_electron_barriers_at_the_semiconductors_upper_and_lower_faces_from_the_field_in_its_middle_eV": [-0.05, 0.06], "k_mesh": [4, 4, 1], "largest_force_eV_per_angstrom": 0.059, "relaxation_settled": true, "thickest_mixed_layer_angstrom": 1.6, "contact_atoms": 71, "contact_atoms_over_3.6_angstrom_from_the_semiconductors": 41, "structure_from_the_learned_potential": {"lattice_angstrom": [[8.496, 6.001, 0.0], [-8.496, 6.001, 0.0], [-4.042, -2.056, 40.021]], "species": ["Ga", "Ga", "Ga", "Ga", "Ga", "Ga", "Ga", "Ga", "Hf", "Hf", "Ga", "Ga", "Ga", "Hf", "Hf", "Hf", "Hf", "Hf", "Hf", "P", "P", "P", "P", "In", "In", "P", "In", "Ga", "In", "P", "In", "In", "As", "As", "As", "As", "In", "In", "In", "P", "In", "P", "P", "P", "In", "In", "As", "As", "As", "As", "In", "In", "In", "In", "In", "P", "In", "P", "In", "P", "In", "P", "As", "As", "As", "As", "In", "In", "In", "In", "In", "P", "In", "P", "In", "P", "In", "P", "As", "As", "As", "As", "In", "In", "In", "In", "In", "P", "In", "P", "In", "P", "In", "P", "As", "In", "As", "In", "As", "As", "In", "In", "In", "In", "P", "In", "P", "P", "In", "P", "As", "As", "In", "As", "In", "In", "In", "As", "In", "In", "In", "In", "P", "P", "P", "P", "As", "Hf", "Ga", "Hf", "Ga", "Ga", "Hf", "Hf", "Hf", "Hf", "Hf", "Hf", "Ga", "Ga", "Ga", "Ga", "Ga", "Ga", "Ga", "Ga", "Hf", "Hf", "Ga", "Ga", "Ga", "Ga", "Hf", "Hf", "Hf", "Hf", "Hf", "Hf", "Ga", "Ga", "Ga", "Ga", "Ga", "Ga", "Ga", "Ga", "Hf", "Hf", "Ga", "Ga", "Ga", "Ga", "Hf", "Hf", "Hf", "Hf", "Hf", "Hf"], "cartesian_positions_angstrom": [[-0.601, 2.385, -16.323], [-4.933, 5.333, -16.311], [4.209, 4.629, -15.862], [-2.171, 9.152, -15.886], [-0.04, 7.672, -15.814], [2.128, 6.188, -15.716], [0.02, 10.414, -15.664], [4.477, 7.184, -15.335], [-0.283, 4.95, -15.077], [-4.558, 7.887, -15.017], [-3.045, 5.395, -14.785], [1.274, 2.076, -14.738], [-4.653, 3.372, -14.272], [-6.562, 5.327, -13.954], [-1.928, 2.587, -13.843], [6.167, 5.049, -13.729], [2.586, 4.422, -13.596], [1.679, 7.835, -13.516], [-1.667, 7.566, -13.493], [-0.071, 9.777, -13.214], [0.347, 3.461, -12.978], [-1.828, 4.972, -12.809], [-3.744, 9.12, -12.818], [1.995, 1.549, -11.901], [-4.322, 5.566, -11.872], [6.443, 6.976, -11.843], [3.755, 6.504, -11.624], [-0.019, 11.675, -11.613], [0.419, 6.047, -11.596], [-2.951, 7.799, -11.286], [2.188, 8.657, -9.835], [-2.07, 2.773, -9.629], [0.118, 10.394, -9.558], [4.127, 4.78, -9.542], [-4.225, 4.296, -9.577], [-0.013, 4.467, -9.524], [2.193, 3.006, -9.49], [-2.232, 9.242, -9.324], [-4.226, 5.993, -7.483], [2.072, 7.545, -7.474], [-8.428, 6.022, -7.443], [-6.322, 7.484, -7.432], [6.415, 7.449, -7.432], [-2.156, 7.522, -7.423], [-0.028, 6.072, -7.414], [4.192, 6.133, -7.343], [-4.248, 4.501, -5.309], [0.0, 10.502, -5.309], [0.0, 4.501, -5.309], [4.248, 4.501, -5.309], [2.124, 8.954, -5.309], [-2.124, 8.954, -5.309], [-2.124, 2.953, -5.309], [2.124, 2.953, -5.309], [-4.248, 6.048, -3.186], [2.124, 7.501, -3.186], [0.0, 0.047, -3.186], [-2.124, 7.501, -3.186], [0.0, 6.048, -3.186], [-2.124, 1.5, -3.186], [4.248, 6.048, -3.186], [2.124, 1.5, -3.186], [-4.248, 4.501, -1.062], [0.0, 10.502, -1.062], [0.0, 4.501, -1.062], [4.248, 4.501, -1.062], [2.124, 8.954, -1.062], [-2.124, 8.954, -1.062], [-2.124, 2.953, -1.062], [2.124, 2.953, -1.062], [-4.248, 6.048, 1.062], [2.124, 7.501, 1.062], [0.0, 0.047, 1.062], [-2.124, 7.501, 1.062], [0.0, 6.048, 1.062], [-2.124, 1.5, 1.062], [4.248, 6.048, 1.062], [2.124, 1.5, 1.062], [-4.248, 4.501, 3.186], [0.0, 10.502, 3.186], [0.0, 4.501, 3.186], [4.248, 4.501, 3.186], [2.124, 8.954, 3.186], [-2.124, 8.954, 3.186], [-2.124, 2.953, 3.186], [2.124, 2.953, 3.186], [-4.248, 6.048, 5.309], [2.124, 7.501, 5.309], [0.0, 0.047, 5.309], [-2.124, 7.501, 5.309], [0.0, 6.048, 5.309], [-2.124, 1.5, 5.309], [4.248, 6.048, 5.309], [2.124, 1.5, 5.309], [-0.04, 10.483, 7.384], [2.109, 8.966, 7.409], [4.272, 4.48, 7.419], [2.125, 2.958, 7.419], [0.002, 4.498, 7.441], [-4.251, 4.474, 7.455], [-2.139, 8.89, 7.463], [-2.118, 2.935, 7.464], [-0.034, 0.082, 9.447], [4.303, 6.084, 9.472], [2.185, 7.491, 9.518], [0.056, 6.046, 9.557], [2.091, 1.502, 9.541], [-2.184, 7.342, 9.569], [-4.361, 5.971, 9.599], [-2.113, 1.592, 9.715], [0.012, 10.02, 11.163], [4.197, 4.599, 11.592], [-2.349, 8.868, 11.606], [0.205, 4.463, 11.673], [2.329, 8.878, 11.668], [2.249, 2.765, 11.797], [-2.125, 3.217, 11.856], [-4.323, 4.741, 11.972], [7.924, 5.658, 12.957], [-5.185, 6.878, 13.743], [4.847, 5.97, 13.761], [0.596, 5.775, 13.896], [2.716, 7.669, 13.929], [-3.0, 8.517, 14.188], [-2.89, 2.633, 14.375], [1.02, 2.219, 14.7], [-2.062, 5.176, 14.835], [-5.038, 3.96, 15.078], [0.484, 10.276, 15.194], [-1.1, 1.044, 15.27], [-0.971, 8.067, 15.274], [3.162, 5.264, 15.723], [5.709, 4.221, 16.128], [1.422, 7.353, 16.186], [-3.5, 6.947, 16.372], [0.708, 3.985, 16.488], [-6.603, 6.551, 16.522], [-2.358, 3.501, 16.819], [3.186, 2.978, 16.962], [-1.067, 6.055, 17.111], [3.716, 8.156, 17.394], [-0.53, 11.205, 17.458], [5.792, 6.706, 17.504], [1.63, 9.803, 17.544], [-4.531, 4.761, 17.822], [-0.285, 1.728, 17.914], [-0.704, 8.53, 18.402], [3.549, 5.495, 18.506], [-3.368, 8.953, 18.552], [0.907, 5.964, 18.616], [-0.797, 3.97, 19.056], [-5.058, 6.978, 18.91], [-2.558, 5.98, 19.553], [1.725, 3.014, 19.508], [-3.199, 2.606, 19.726], [-7.408, 5.673, 19.731], [6.459, 5.179, 19.857], [2.186, 8.199, 19.852], [-0.766, 1.684, 20.472], [-4.994, 4.662, 20.433], [-0.238, 6.878, 20.812], [4.022, 3.847, 20.79], [-2.285, 8.467, 20.906], [1.956, 5.503, 20.931], [0.091, 9.45, 21.067], [4.362, 6.398, 21.109], [-0.347, 4.223, 21.846], [-4.592, 7.161, 21.762], [-3.051, 4.579, 22.009], [1.242, 1.684, 21.892], [-0.464, 11.636, 22.21], [3.746, 8.579, 22.183], [-2.192, 1.653, 22.914], [-6.438, 4.619, 22.88], [5.657, 4.34, 22.991], [1.385, 7.322, 23.073], [-1.752, 6.86, 23.254], [2.483, 3.924, 23.186]]}, "structure_relaxed_in_r2scan": {"lattice_angstrom": [[8.496, 6.001, 0.0], [-8.496, 6.001, 0.0], [-4.079, -2.051, 40.031]], "species": ["Ga", "Ga", "Ga", "Ga", "Ga", "Ga", "Ga", "Ga", "Hf", "Hf", "Ga", "Ga", "Ga", "Hf", "Hf", "Hf", "Hf", "Hf", "Hf", "P", "P", "P", "P", "In", "In", "P", "In", "Ga", "In", "P", "In", "In", "As", "As", "As", "As", "In", "In", "In", "P", "In", "P", "P", "P", "In", "In", "As", "As", "As", "As", "In", "In", "In", "In", "In", "P", "In", "P", "In", "P", "In", "P", "As", "As", "As", "As", "In", "In", "In", "In", "In", "P", "In", "P", "In", "P", "In", "P", "As", "As", "As", "As", "In", "In", "In", "In", "In", "P", "In", "P", "In", "P", "In", "P", "As", "In", "As", "In", "As", "As", "In", "In", "In", "In", "P", "In", "P", "P", "In", "P", "As", "As", "In", "As", "In", "In", "In", "As", "In", "In", "In", "In", "P", "P", "P", "P", "As", "Hf", "Ga", "Hf", "Ga", "Ga", "Hf", "Hf", "Hf", "Hf", "Hf", "Hf", "Ga", "Ga", "Ga", "Ga", "Ga", "Ga", "Ga", "Ga", "Hf", "Hf", "Ga", "Ga", "Ga", "Ga", "Hf", "Hf", "Hf", "Hf", "Hf", "Hf", "Ga", "Ga", "Ga", "Ga", "Ga", "Ga", "Ga", "Ga", "Hf", "Hf", "Ga", "Ga", "Ga", "Ga", "Hf", "Hf", "Hf", "Hf", "Hf", "Hf"], "cartesian_positions_angstrom": [[-0.636, 2.398, -16.314], [-4.937, 5.341, -16.336], [4.216, 4.64, -15.812], [-2.168, 9.158, -15.844], [-0.042, 7.662, -15.796], [2.143, 6.2, -15.674], [0.045, 10.331, -15.664], [4.494, 7.196, -15.365], [-0.289, 4.966, -15.092], [-4.564, 7.89, -15.001], [-3.052, 5.411, -14.802], [1.266, 2.155, -14.782], [-4.677, 3.404, -14.332], [-6.599, 5.356, -13.96], [-1.956, 2.605, -13.839], [6.177, 5.033, -13.693], [2.561, 4.4, -13.582], [1.687, 7.873, -13.487], [-1.67, 7.597, -13.488], [-0.067, 9.799, -13.153], [0.291, 3.483, -12.977], [-1.818, 4.977, -12.826], [-3.76, 9.128, -12.792], [2.009, 1.602, -11.918], [-4.36, 5.552, -11.931], [6.416, 6.976, -11.812], [3.772, 6.459, -11.641], [-0.017, 11.736, -11.6], [0.407, 6.064, -11.604], [-2.992, 7.78, -11.276], [2.163, 8.623, -9.923], [-2.071, 2.818, -9.632], [0.132, 10.414, -9.564], [4.143, 4.767, -9.532], [-4.254, 4.295, -9.608], [0.003, 4.486, -9.524], [2.2, 2.995, -9.468], [-2.206, 9.244, -9.336], [-4.221, 5.98, -7.509], [2.075, 7.576, -7.48], [-8.438, 6.018, -7.453], [-6.324, 7.472, -7.411], [6.412, 7.463, -7.433], [-2.151, 7.52, -7.421], [-0.005, 6.083, -7.412], [4.183, 6.144, -7.349], [-4.248, 4.501, -5.309], [0.0, 10.502, -5.309], [0.0, 4.501, -5.309], [4.248, 4.501, -5.309], [2.124, 8.954, -5.309], [-2.124, 8.954, -5.309], [-2.124, 2.953, -5.309], [2.124, 2.953, -5.309], [-4.248, 6.048, -3.186], [2.124, 7.501, -3.186], [0.0, 0.047, -3.186], [-2.124, 7.501, -3.186], [0.0, 6.048, -3.186], [-2.124, 1.5, -3.186], [4.248, 6.048, -3.186], [2.124, 1.5, -3.186], [-4.248, 4.501, -1.062], [0.0, 10.502, -1.062], [0.0, 4.501, -1.062], [4.248, 4.501, -1.062], [2.124, 8.954, -1.062], [-2.124, 8.954, -1.062], [-2.124, 2.953, -1.062], [2.124, 2.953, -1.062], [-4.248, 6.048, 1.062], [2.124, 7.501, 1.062], [0.0, 0.047, 1.062], [-2.124, 7.501, 1.062], [0.0, 6.048, 1.062], [-2.124, 1.5, 1.062], [4.248, 6.048, 1.062], [2.124, 1.5, 1.062], [-4.248, 4.501, 3.186], [0.0, 10.502, 3.186], [0.0, 4.501, 3.186], [4.248, 4.501, 3.186], [2.124, 8.954, 3.186], [-2.124, 8.954, 3.186], [-2.124, 2.953, 3.186], [2.124, 2.953, 3.186], [-4.248, 6.048, 5.309], [2.124, 7.501, 5.309], [0.0, 0.047, 5.309], [-2.124, 7.501, 5.309], [0.0, 6.048, 5.309], [-2.124, 1.5, 5.309], [4.248, 6.048, 5.309], [2.124, 1.5, 5.309], [-0.039, 10.482, 7.385], [2.112, 8.968, 7.414], [4.28, 4.477, 7.408], [2.121, 2.972, 7.419], [0.001, 4.514, 7.439], [-4.249, 4.474, 7.438], [-2.134, 8.884, 7.475], [-2.107, 2.938, 7.469], [-0.03, 0.073, 9.466], [4.321, 6.087, 9.466], [2.187, 7.475, 9.498], [0.054, 6.032, 9.59], [2.088, 1.509, 9.52], [-2.183, 7.343, 9.567], [-4.372, 5.982, 9.578], [-2.102, 1.596, 9.698], [0.028, 9.997, 11.16], [4.221, 4.61, 11.584], [-2.327, 8.868, 11.619], [0.215, 4.466, 11.701], [2.36, 8.865, 11.647], [2.281, 2.763, 11.794], [-2.128, 3.242, 11.824], [-4.333, 4.757, 11.936], [8.087, 5.625, 13.019], [-5.194, 6.917, 13.806], [4.918, 5.914, 13.775], [0.506, 5.801, 13.934], [2.729, 7.668, 13.919], [-2.978, 8.553, 14.194], [-2.852, 2.663, 14.347], [1.017, 2.248, 14.707], [-2.216, 5.255, 14.756], [-5.025, 3.965, 15.045], [0.422, 10.246, 15.298], [-1.102, 1.049, 15.261], [-0.979, 8.071, 15.341], [3.252, 5.293, 15.8], [5.745, 4.195, 16.174], [1.466, 7.351, 16.178], [-3.475, 6.97, 16.431], [0.792, 3.978, 16.535], [-6.623, 6.59, 16.571], [-2.355, 3.505, 16.774], [3.229, 2.989, 17.013], [-1.061, 6.002, 17.073], [3.737, 8.185, 17.38], [-0.513, 11.222, 17.505], [5.798, 6.719, 17.506], [1.651, 9.82, 17.536], [-4.514, 4.765, 17.836], [-0.281, 1.744, 17.947], [-0.712, 8.524, 18.383], [3.566, 5.519, 18.531], [-3.372, 8.942, 18.638], [0.918, 5.948, 18.616], [-0.794, 3.978, 19.062], [-5.053, 6.966, 18.95], [-2.558, 5.976, 19.57], [1.74, 2.989, 19.546], [-3.186, 2.618, 19.712], [-7.397, 5.69, 19.762], [6.461, 5.19, 19.868], [2.192, 8.18, 19.833], [-0.771, 1.686, 20.491], [-4.996, 4.647, 20.448], [-0.247, 6.896, 20.787], [4.022, 3.864, 20.83], [-2.285, 8.49, 20.954], [1.955, 5.501, 20.951], [0.103, 9.455, 21.045], [4.362, 6.419, 21.133], [-0.364, 4.233, 21.862], [-4.628, 7.159, 21.779], [-3.073, 4.561, 22.037], [1.197, 1.653, 21.957], [-0.514, 11.611, 22.238], [3.708, 8.586, 22.187], [-2.215, 1.67, 22.905], [-6.465, 4.641, 22.885], [5.589, 4.356, 23.067], [1.339, 7.334, 23.056], [-1.782, 6.854, 23.24], [2.47, 3.908, 23.203]]}}, {"contact_face": "(131)", "contact_strains_percent": [1.1, -5.1], "area_angstrom2": 102.0, "formula": "As25Ga40Hf33In52P29", "electron_barrier_eV": -0.12, "hole_barrier_eV": 0.87, "interface_energy_J_per_m2": 0.77, "k_mesh": [4, 4, 1], "largest_force_eV_per_angstrom": 0.053, "relaxation_settled": true, "thickest_mixed_layer_angstrom": 0.5, "contact_atoms": 73, "contact_atoms_over_3.6_angstrom_from_the_semiconductors": 41, "structure_from_the_learned_potential": {"lattice_angstrom": [[8.496, 6.001, 0.0], [-8.496, 6.001, 0.0], [-1.478, -4.264, 39.988]], "species": ["Ga", "Ga", "Ga", "Ga", "Ga", "Ga", "Ga", "Ga", "Hf", "Hf", "Ga", "Ga", "Ga", "Ga", "Hf", "Hf", "Hf", "Hf", "Hf", "Hf", "P", "P", "P", "In", "P", "In", "P", "In", "In", "In", "As", "As", "As", "In", "In", "As", "In", "P", "P", "In", "In", "In", "P", "P", "In", "As", "As", "As", "As", "In", "In", "In", "In", "In", "P", "In", "P", "In", "P", "In", "P", "As", "As", "As", "As", "In", "In", "In", "In", "In", "P", "In", "P", "In", "P", "In", "P", "As", "As", "As", "As", "In", "In", "In", "In", "In", "P", "In", "P", "In", "P", "In", "P", "As", "In", "In", "As", "In", "As", "In", "As", "In", "P", "P", "In", "In", "In", "P", "P", "As", "In", "In", "In", "As", "In", "As", "As", "As", "In", "In", "In", "Hf", "In", "P", "P", "P", "Ga", "P", "Hf", "Hf", "Ga", "Ga", "Ga", "Hf", "Hf", "Hf", "Hf", "Hf", "Hf", "Ga", "Ga", "Ga", "Ga", "Ga", "Ga", "Ga", "Ga", "Hf", "Hf", "Ga", "Ga", "Ga", "Ga", "Hf", "Hf", "Hf", "Hf", "Hf", "Hf", "Ga", "Ga", "Ga", "Ga", "Ga", "Ga", "Ga", "Ga", "Hf", "Hf", "Ga", "Ga", "Ga", "Ga", "Hf", "Hf", "Hf", "Hf", "Hf", "Hf"], "cartesian_positions_angstrom": [[0.922, 0.683, -16.222], [-3.392, 3.619, -16.047], [4.651, 4.432, -15.662], [-1.804, 8.868, -15.689], [0.356, 7.373, -15.645], [2.445, 5.817, -15.393], [0.032, 4.819, -15.369], [-4.076, 7.855, -15.328], [0.507, 10.131, -14.866], [4.874, 7.091, -14.718], [3.078, 9.844, -14.486], [-0.833, 0.725, -14.477], [-3.62, 5.597, -14.396], [0.668, 2.806, -13.98], [-6.119, 6.697, -13.858], [-1.998, 3.42, -13.561], [-1.494, 7.14, -13.517], [3.211, 3.753, -13.42], [-2.197, 10.46, -13.342], [1.907, 7.642, -13.167], [4.184, 8.662, -12.709], [-0.094, 9.086, -12.581], [6.51, 6.906, -12.309], [0.41, 5.132, -12.278], [-3.144, 8.51, -11.878], [-7.962, 5.684, -11.824], [-5.315, 7.838, -11.651], [3.972, 5.998, -11.636], [-3.416, 5.697, -11.636], [2.034, 8.493, -10.059], [0.078, 4.394, -9.659], [-4.359, 4.368, -9.565], [0.133, 10.416, -9.521], [-2.195, 9.205, -9.486], [2.261, 2.955, -9.443], [4.188, 4.744, -9.342], [-2.116, 3.072, -9.273], [-2.115, 7.515, -7.519], [2.07, 7.602, -7.51], [0.031, 6.04, -7.481], [-4.205, 6.013, -7.458], [-8.428, 5.998, -7.443], [-6.321, 7.453, -7.406], [6.412, 7.432, -7.378], [4.155, 6.216, -7.251], [-4.248, 4.501, -5.309], [0.0, 10.502, -5.309], [0.0, 4.501, -5.309], [4.248, 4.501, -5.309], [2.124, 8.954, -5.309], [-2.124, 8.954, -5.309], [-2.124, 2.953, -5.309], [2.124, 2.953, -5.309], [-4.248, 6.048, -3.186], [2.124, 7.501, -3.186], [0.0, 0.047, -3.186], [-2.124, 7.501, -3.186], [0.0, 6.048, -3.186], [-2.124, 1.5, -3.186], [4.248, 6.048, -3.186], [2.124, 1.5, -3.186], [-4.248, 4.501, -1.062], [0.0, 10.502, -1.062], [0.0, 4.501, -1.062], [4.248, 4.501, -1.062], [2.124, 8.954, -1.062], [-2.124, 8.954, -1.062], [-2.124, 2.953, -1.062], [2.124, 2.953, -1.062], [-4.248, 6.048, 1.062], [2.124, 7.501, 1.062], [0.0, 0.047, 1.062], [-2.124, 7.501, 1.062], [0.0, 6.048, 1.062], [-2.124, 1.5, 1.062], [4.248, 6.048, 1.062], [2.124, 1.5, 1.062], [-4.248, 4.501, 3.186], [0.0, 10.502, 3.186], [0.0, 4.501, 3.186], [4.248, 4.501, 3.186], [2.124, 8.954, 3.186], [-2.124, 8.954, 3.186], [-2.124, 2.953, 3.186], [2.124, 2.953, 3.186], [-4.248, 6.048, 5.309], [2.124, 7.501, 5.309], [0.0, 0.047, 5.309], [-2.124, 7.501, 5.309], [0.0, 6.048, 5.309], [-2.124, 1.5, 5.309], [4.248, 6.048, 5.309], [2.124, 1.5, 5.309], [-0.01, 4.468, 7.401], [2.123, 8.974, 7.396], [-2.144, 2.956, 7.398], [4.246, 4.47, 7.423], [2.131, 2.932, 7.439], [-0.002, 10.497, 7.445], [-2.126, 8.936, 7.45], [-4.244, 4.536, 7.491], [-0.072, 6.05, 9.465], [6.357, 7.43, 9.451], [2.078, 7.446, 9.459], [4.207, 6.012, 9.52], [0.022, 0.031, 9.562], [-4.218, 6.096, 9.616], [-6.358, 7.506, 9.636], [-2.127, 7.587, 9.707], [-0.12, 4.398, 11.53], [2.064, 8.876, 11.571], [-2.16, 2.684, 11.665], [2.161, 3.034, 11.711], [-4.231, 4.343, 11.718], [-1.97, 9.236, 11.762], [4.232, 4.659, 11.777], [0.203, 10.706, 11.811], [0.051, 6.262, 13.082], [2.85, 6.475, 13.244], [6.34, 6.601, 13.681], [-4.678, 5.854, 13.821], [4.189, 8.931, 14.254], [-7.81, 6.168, 14.311], [-2.112, 9.016, 14.366], [1.947, 2.871, 14.43], [1.687, 9.237, 14.616], [-1.853, 6.656, 14.698], [-1.934, 3.561, 14.745], [0.211, 4.669, 15.28], [-4.261, 8.022, 15.44], [3.113, 4.648, 15.599], [4.509, 6.648, 15.724], [-0.245, 9.043, 15.906], [1.926, 7.334, 16.377], [5.955, 4.493, 16.466], [-5.985, 4.772, 16.534], [-1.688, 1.794, 16.66], [-2.934, 5.098, 16.665], [1.372, 2.127, 16.877], [0.028, 11.642, 17.12], [4.308, 8.717, 17.203], [-0.486, 6.544, 17.39], [-2.603, 7.945, 17.716], [3.77, 3.475, 17.823], [1.641, 4.89, 17.796], [-4.96, 6.903, 17.965], [-0.742, 4.009, 18.013], [3.964, 6.215, 18.634], [-0.345, 9.196, 18.658], [6.672, 5.79, 18.834], [2.311, 8.804, 18.699], [-4.438, 4.742, 19.098], [-0.178, 1.775, 19.166], [-2.711, 2.722, 19.681], [-6.974, 5.726, 19.707], [-2.061, 6.081, 19.819], [2.166, 3.039, 19.998], [-3.194, 9.54, 20.103], [1.043, 6.541, 19.981], [-4.488, 7.036, 20.613], [-0.241, 4.059, 20.608], [3.465, 7.861, 20.921], [-0.77, 10.845, 21.042], [5.536, 6.235, 21.103], [1.28, 9.253, 21.091], [3.128, 5.306, 21.311], [-1.089, 8.243, 21.22], [-4.894, 4.525, 21.934], [-0.632, 1.525, 21.99], [-2.217, 4.107, 22.06], [-6.466, 7.084, 22.175], [3.727, 3.096, 22.428], [-0.492, 6.086, 22.346], [-3.027, 7.106, 23.061], [1.192, 4.03, 23.1], [6.071, 4.386, 23.267], [1.864, 7.393, 23.153], [4.983, 7.85, 23.325], [0.761, 10.855, 23.459]]}, "structure_relaxed_in_r2scan": {"lattice_angstrom": [[8.496, 6.001, 0.0], [-8.496, 6.001, 0.0], [-1.421, -4.244, 40.03]], "species": ["Ga", "Ga", "Ga", "Ga", "Ga", "Ga", "Ga", "Ga", "Hf", "Hf", "Ga", "Ga", "Ga", "Ga", "Hf", "Hf", "Hf", "Hf", "Hf", "Hf", "P", "P", "P", "In", "P", "In", "P", "In", "In", "In", "As", "As", "As", "In", "In", "As", "In", "P", "P", "In", "In", "In", "P", "P", "In", "As", "As", "As", "As", "In", "In", "In", "In", "In", "P", "In", "P", "In", "P", "In", "P", "As", "As", "As", "As", "In", "In", "In", "In", "In", "P", "In", "P", "In", "P", "In", "P", "As", "As", "As", "As", "In", "In", "In", "In", "In", "P", "In", "P", "In", "P", "In", "P", "As", "In", "In", "As", "In", "As", "In", "As", "In", "P", "P", "In", "In", "In", "P", "P", "As", "In", "In", "In", "As", "In", "As", "As", "As", "In", "In", "In", "Hf", "In", "P", "P", "P", "Ga", "P", "Hf", "Hf", "Ga", "Ga", "Ga", "Hf", "Hf", "Hf", "Hf", "Hf", "Hf", "Ga", "Ga", "Ga", "Ga", "Ga", "Ga", "Ga", "Ga", "Hf", "Hf", "Ga", "Ga", "Ga", "Ga", "Hf", "Hf", "Hf", "Hf", "Hf", "Hf", "Ga", "Ga", "Ga", "Ga", "Ga", "Ga", "Ga", "Ga", "Hf", "Hf", "Ga", "Ga", "Ga", "Ga", "Hf", "Hf", "Hf", "Hf", "Hf", "Hf"], "cartesian_positions_angstrom": [[0.898, 0.653, -16.228], [-3.4, 3.601, -16.083], [4.622, 4.398, -15.635], [-1.823, 8.831, -15.685], [0.351, 7.332, -15.655], [2.418, 5.79, -15.397], [-0.009, 4.783, -15.437], [-4.129, 7.815, -15.383], [0.524, 10.106, -14.886], [4.854, 7.068, -14.744], [3.11, 9.79, -14.536], [-0.867, 0.676, -14.533], [-3.607, 5.578, -14.419], [0.676, 2.746, -14.15], [-6.114, 6.634, -13.839], [-1.977, 3.384, -13.59], [-1.472, 7.124, -13.497], [3.206, 3.632, -13.408], [-2.216, 10.427, -13.344], [1.894, 7.665, -13.148], [4.191, 8.638, -12.691], [-0.111, 9.11, -12.592], [6.496, 6.9, -12.361], [0.405, 5.113, -12.355], [-3.139, 8.464, -11.828], [-8.001, 5.69, -11.825], [-5.302, 7.741, -11.612], [3.941, 5.987, -11.719], [-3.347, 5.624, -11.642], [2.023, 8.539, -10.076], [0.085, 4.403, -9.722], [-4.344, 4.392, -9.558], [0.116, 10.461, -9.508], [-2.2, 9.241, -9.47], [2.271, 2.965, -9.452], [4.181, 4.77, -9.388], [-2.107, 3.118, -9.199], [-2.111, 7.518, -7.507], [2.061, 7.629, -7.513], [0.044, 6.032, -7.511], [-4.203, 6.022, -7.462], [-8.417, 6.013, -7.434], [-6.316, 7.471, -7.393], [6.409, 7.425, -7.352], [4.138, 6.219, -7.275], [-4.248, 4.501, -5.309], [0.0, 10.502, -5.309], [0.0, 4.501, -5.309], [4.248, 4.501, -5.309], [2.124, 8.954, -5.309], [-2.124, 8.954, -5.309], [-2.124, 2.953, -5.309], [2.124, 2.953, -5.309], [-4.248, 6.048, -3.186], [2.124, 7.501, -3.186], [0.0, 0.047, -3.186], [-2.124, 7.501, -3.186], [0.0, 6.048, -3.186], [-2.124, 1.5, -3.186], [4.248, 6.048, -3.186], [2.124, 1.5, -3.186], [-4.248, 4.501, -1.062], [0.0, 10.502, -1.062], [0.0, 4.501, -1.062], [4.248, 4.501, -1.062], [2.124, 8.954, -1.062], [-2.124, 8.954, -1.062], [-2.124, 2.953, -1.062], [2.124, 2.953, -1.062], [-4.248, 6.048, 1.062], [2.124, 7.501, 1.062], [0.0, 0.047, 1.062], [-2.124, 7.501, 1.062], [0.0, 6.048, 1.062], [-2.124, 1.5, 1.062], [4.248, 6.048, 1.062], [2.124, 1.5, 1.062], [-4.248, 4.501, 3.186], [0.0, 10.502, 3.186], [0.0, 4.501, 3.186], [4.248, 4.501, 3.186], [2.124, 8.954, 3.186], [-2.124, 8.954, 3.186], [-2.124, 2.953, 3.186], [2.124, 2.953, 3.186], [-4.248, 6.048, 5.309], [2.124, 7.501, 5.309], [0.0, 0.047, 5.309], [-2.124, 7.501, 5.309], [0.0, 6.048, 5.309], [-2.124, 1.5, 5.309], [4.248, 6.048, 5.309], [2.124, 1.5, 5.309], [-0.014, 4.479, 7.398], [2.124, 8.982, 7.404], [-2.148, 2.965, 7.402], [4.25, 4.48, 7.412], [2.131, 2.945, 7.449], [-0.003, 10.507, 7.436], [-2.12, 8.942, 7.464], [-4.247, 4.547, 7.481], [-0.06, 6.06, 9.482], [6.366, 7.453, 9.448], [2.083, 7.461, 9.449], [4.214, 6.025, 9.523], [0.013, 0.032, 9.575], [-4.222, 6.123, 9.611], [-6.373, 7.517, 9.62], [-2.118, 7.603, 9.704], [-0.114, 4.428, 11.554], [2.05, 8.834, 11.614], [-2.183, 2.71, 11.671], [2.158, 3.051, 11.7], [-4.261, 4.341, 11.633], [-1.96, 9.229, 11.788], [4.231, 4.645, 11.757], [0.199, 10.726, 11.826], [0.101, 6.316, 13.097], [2.879, 6.434, 13.245], [6.423, 6.718, 13.739], [-4.515, 5.812, 13.761], [4.16, 8.88, 14.238], [-7.769, 6.187, 14.318], [-2.101, 9.008, 14.401], [1.926, 2.865, 14.426], [1.672, 9.223, 14.574], [-1.799, 6.684, 14.775], [-1.98, 3.559, 14.729], [0.159, 4.605, 15.327], [-4.292, 7.985, 15.411], [3.082, 4.623, 15.658], [4.464, 6.616, 15.749], [-0.215, 9.131, 15.927], [1.885, 7.346, 16.369], [5.938, 4.466, 16.527], [-6.046, 4.726, 16.538], [-1.74, 1.758, 16.636], [-2.94, 5.088, 16.679], [1.375, 2.11, 16.907], [-0.004, 11.658, 17.181], [4.282, 8.701, 17.21], [-0.499, 6.525, 17.426], [-2.627, 7.893, 17.69], [3.741, 3.433, 17.82], [1.615, 4.875, 17.807], [-4.979, 6.859, 17.953], [-0.764, 3.969, 18.021], [3.942, 6.183, 18.633], [-0.358, 9.177, 18.651], [6.642, 5.794, 18.86], [2.307, 8.762, 18.72], [-4.469, 4.719, 19.118], [-0.201, 1.759, 19.186], [-2.726, 2.728, 19.694], [-6.973, 5.737, 19.718], [-2.08, 6.07, 19.834], [2.147, 3.016, 20.008], [-3.191, 9.544, 20.075], [1.049, 6.537, 20.002], [-4.487, 7.047, 20.62], [-0.245, 4.069, 20.601], [3.472, 7.841, 20.93], [-0.751, 10.83, 21.039], [5.54, 6.227, 21.119], [1.287, 9.237, 21.097], [3.147, 5.29, 21.309], [-1.107, 8.248, 21.234], [-4.859, 4.523, 21.955], [-0.596, 1.525, 21.994], [-2.185, 4.102, 22.088], [-6.432, 7.088, 22.21], [3.752, 3.095, 22.428], [-0.481, 6.095, 22.367], [-3.017, 7.092, 23.075], [1.209, 4.049, 23.094], [6.104, 4.372, 23.256], [1.883, 7.382, 23.16], [5.016, 7.851, 23.341], [0.789, 10.855, 23.443]]}}], "notes_on_the_results": {"notes": ["at electron barriers under 0.10 eV the Fermi level is inside r²SCAN's own conduction band, whose electrons may hold the barrier up", "in 1 of its 2 cells the two crystals have mixed, so the interface isn't abrupt: the barrier there is that of the mixed layer found, and not of the contact's own crystal and face, and the interface energy includes the heat of that reaction, as far as this thin cell and short search let it go", "the search could add or remove atoms at the chemical potentials given, as if from a reservoir, and the interface energy includes what that gained; had the two crystals been their only source, with pure elements left over or the alloy's proportions shifted, the same cells would give 1.17 J/m², or less if those elements reacted in turn"]}, "run_times": ["structure search with the learned potential PET-MAD, 2 runs (178 to 179 atoms): 779 to 1,023 s each on 16 vCPUs (AMD EPYC).", "r²SCAN relaxation in our DFT code (178 atoms): 503 s on 16 vCPUs (AMD EPYC).", "r²SCAN single point in our DFT code (178 atoms): 1,223 s on 60 vCPUs (Intel Xeon).", "r²SCAN relaxation in our DFT code (179 atoms): 277 s on 60 vCPUs (Intel Xeon).", "r²SCAN single point in our DFT code (179 atoms): 352 s on 60 vCPUs (Intel Xeon)."]}